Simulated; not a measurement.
{"title": "A matched pair for the selective deposition of Mo: Mo(PhEt)₂, with no inhibitor, on TiN(100) and on SiO₂", "precursor": "Mo(PhEt)₂ [bis(ethylbenzene)molybdenum]", "co-reactant": "H₂ [hydrogen]", "series": ["Selective deposition: Mo(PhEt)₂ [bis(ethylbenzene)molybdenum], with no inhibitor, on two surfaces. The first is each member in turn, and the second is amorphous SiO₂ with 4.1 OH per nm²", "Selective deposition: each precursor, with no inhibitor, on two surfaces. The first is bare TiN(100), and the second is amorphous SiO₂ with 4.1 OH per nm²"], "method": "Plane-wave PAW DFT, on periodic slabs. Learned potentials quenched any glass and proposed the poses and paths, and r²SCAN+rVV10 refined the lowest, so it gives the structures, bond lengths and charges. The other functionals' energies are single points on those structures, with hybrids only where the slab has a gap. A lower pose or path may exist, and only a few sorts of first reaction were searched.", "known_errors": "Such calculations failed our test of whether they predict a measured selectivity. A kinetic rule, which we fixed beforehand, turned their energies into a call of growth on one surface, on the other, or with no selectivity. It was right for 22 of 50 published cases (44%), where always saying “no selectivity” is right for 25. Of the 25 selective cases it got 6 and had 3 backwards, and it called 9 of the other 25 selective. Where all the functionals agreed it was right for 19 of 38. On 24 further cases it got 11, as does that same guess. This tests the slabs, the energies and that rule together, and says nothing of any one energy's accuracy. The simpler comparisons of rates that are given here weren't tested themselves, and neither they nor the methods' agreement should be read as a forecast of whether or where a film grows. Each surface is one small, ideal patch, which is taken to stay as it is. A rate is that of the most reactive site that was found, however scarce, so a face with few such sites can seem as reactive as one with many. Steps, grain boundaries, dirt, later reactions, the precursor's decomposition in the gas and the growth of nuclei are left out, so a ratio of first steps' rates isn't a film's selectivity. This method's transition states missed our check against measurements: r²SCAN+rVV10 put 18 of 19, mostly of small molecules on silicon and metals, lower against the gas than experiments do, and was off by 0.38 eV on average (76% of their mean size, or 3.7 decades in a rate at 250 °C), and rev-vdW-DF2 by 0.30 eV (59%). A second check judged r²SCAN+rVV10's mean errors by pass marks that we fixed beforehand. Its measurements are mostly of small molecules, and its desorptions mostly of weakly bound ones, near 200 K. The 55 free-energy barriers to desorption from metals were 22% off, mostly too high, which passes, but is no better than guessing one value for all (rev-vdW-DF2 was 30% off, mostly too low, and misses). Without Au and Ag r²SCAN+rVV10's error is 32%, which would miss. The 31 on bare oxides and graphite were 18% off, which passes (rev-vdW-DF2 was 29% off, and misses). The 20 prefactors of desorption were 1.5 decades off, mostly too high, which only just passes, but is no better than guessing one value for all. The 16 free-energy barriers to a first reaction on metals were 26% off, mostly too low, which misses (rev-vdW-DF2 was 26% off, mostly too low, and misses). The 14 free-energy barriers to a layer's decomposition on metals were 51% off, mostly too high, which misses, and is no better than guessing one value for all (rev-vdW-DF2 was 50% off, and misses). The worst was four times too high, in a perfect layer that left its fragments no free site, and 3 more layers gave no value. The 10 chances that a precursor reacts at a collision were 4.2 decades off, too high in 8, which misses, and is no better than guessing one value for all (rev-vdW-DF2 was 4.0 decades off, too high in 8, and misses). About half of those references are our estimates from the dose that saturates a face, whereas the calculation is for its best site. The 12 chances that H₂ or CH₄ reacts at a collision with a metal were 1.6 decades off, too high in 12, which passes (rev-vdW-DF2 was 1.0 decades off, too high in 10, and passes). The 43 full layers' densities were 27% off, which misses. On metals the outcome was right for 42 of 43 molecules that react on heating, and 18 of 27 that leave whole, which misses. Another 5 of its slowest cases hadn't ended. No rate was checked for a precursor of Mo, Ru or Hf, on a native oxide, or for any precursor on a layer. The SiO₂ slab isn't in its lowest form. The values here count from the slab as it was prepared, unless they say otherwise.", "definitions": "Energies are electronic ones, in eV, with no zero-point term. A binding energy, a top and a reaction energy count from the surface and the molecule apart, and are negative where they lie lower. A reaction's top is its highest saddle, or what stands in for one, and its products may lie higher still. Its barrier is that top above the whole molecule's bound state, as it's given. No barrier was searched between that state and the gas or a path's start, so the desorption barrier is taken as the binding's size. A reaction's values are those of the site where its path was followed, and its product may lie lower at another. A table of the fastest reaction's rates takes each method's own fastest at each temperature. A star marks what is bound to the surface, and ·H a molecule or ligand that has taken up a hydrogen.", "rates": {"about": "Rates are by transition-state theory, from each named method's energies on r²SCAN+rVV10's structures, with a value for each temperature. The spread is the range of the methods' logarithms. rev-vdW-DF2 and optB88-vdW are close kin, so their agreement shows little. Gases are ideal, with their translation, rigid rotation, symmetry number and spin. Calculated vibrations are r²SCAN+rVV10's harmonic ones, of the whole molecule and of the surface's light atoms that it engages. A small imaginary one counts as real, and any under 50 cm⁻¹ is raised to that. Estimated vibrations come from a rule of ours, which turns a gas's rigid motions into soft vibrations and is fitted to calculated ones, so their prefactors are only typical ones. On 919 calculated states, most of them outside that fit, it misses the free energy's thermal part by 12% on average (about 13-fold in a rate at 280 °C), and by far more with bulky ligands, so it's shifted to match a like calculated state where there is one. Where H₂ meets a precursor's fragment, the estimate for a top or an added product is instead the median of the like calculated ones, which misses those by 7% on average. Every site is taken to cover 0.2 nm², to match the calculated one, to ignore its neighbours and to trap each molecule that strikes it while it's empty. Desorption follows from that by detailed balance. “At once” marks a constant over kT/h, about 10¹³ s⁻¹, where this theory fails and no spread is given. A reaction's rate is how fast an unreacted site is converted for good, if that were its only reaction. A product can fall back until its by-product leaves, or until a further step uses it up, which is assumed to take a second. Only the time that a site spends unreacted is counted, so a rate can exceed that step's. An H atom that splits off an arriving molecule on a metal is assumed not to return. The rate includes the wait for a molecule, so it can't exceed the collisions, and methods that all reach that limit may still differ on the barrier. Tunnelling, other conformers and a weakly bound molecule's free gliding are left out, so the spread isn't the whole error. These are single steps on an ideal face, and not rates of growth.", "celsius": [150, 250, 350], "pressures_Pa": {"precursor": 10, "co-reactant": 100}}, "surfaces": {"TiN(100)": {"is": "bare TiN(100)", "work_function_eV": {"r²SCAN+rVV10": 2.79}}, "SiO₂": {"is": "amorphous SiO₂ with 4.1 OH per nm²", "note": "This is one patch of 1.5 nm² of one glass, whose sites differ from each other and from other patches'. It has strained small rings, and hollows about 5 Å deep.", "slab's_band_edges_from_the_vacuum_eV": {"r²SCAN+rVV10": {"highest_filled": -8.15, "lowest_empty": -1.93}, "HSE06-D3(BJ)": {"highest_filled": -9.09, "lowest_empty": -1.75}}}}, "precursor_on_the_clean_surfaces": {"SiO₂": {"whole_molecule": {"held_by": "no bond or hydrogen bond, going by distances", "shortest_distances_Å": {"its Mo to the face's H": 2.83}, "bader_charge_of_the_bound_molecule_e": 0.12, "binding_energy_eV": {"r²SCAN+rVV10": -1.25, "rev-vdW-DF2": -1.07, "optB88-vdW": -1.46, "HSE06-D3(BJ)": -1.32, "ωB97M-V": -1.36, "spread": "0.39 eV (31%)"}, "vibrations": "calculated", "desorption": {"log10_prefactor_per_second_at_250_C": 18.4, "log10_rate_constant_per_second": {"r²SCAN+rVV10": [5.3, 7.8, 9.5], "rev-vdW-DF2": [7.4, 9.5, 10.9], "optB88-vdW": [2.8, 5.8, 7.8], "HSE06-D3(BJ)": [4.4, 7.1, 8.9], "ωB97M-V": [4.0, 6.8, 8.6], "spread": [4.6, 3.7, 3.1]}}}, "fastest_reaction_by_r²SCAN+rVV10_at_250_C": {"equation": "O–H* + Mo(PhEt)₂ → O–Mo(PhEt)(PhEt·H)*", "doubts": ["Its top is the highest structure on the lowest way through all that DFT's search calculated, and may be no true saddle.", "Some of these results are doubtful; see the notes after them."], "sort": "addition of the face's O–H to its PhEt ligand and its Mo", "lengths_at_its_top_Å": {"O–H, parting": 2.18, "H–C, forming": 1.13, "Mo–O, forming": 3.33}, "bader_charge_of_the_gas's_atoms_at_its_end_e": 0.81, "barrier_eV": {"r²SCAN+rVV10": 1.15, "rev-vdW-DF2": 1.02, "optB88-vdW": 0.96, "HSE06-D3(BJ)": 1.23, "spread": "0.27 eV (23%)"}, "top_eV": {"r²SCAN+rVV10": -0.1, "rev-vdW-DF2": -0.05, "optB88-vdW": -0.5, "HSE06-D3(BJ)": -0.09, "spread": "0.45 eV (450%)"}, "vibrations": "calculated", "log10_prefactor_per_second_at_250_C": 12.7, "notes_on_the_results": {"doubts": ["An approximate top stands in for its transition state, so its rate is rough. By r²SCAN+rVV10 at 250 °C its product mostly falls back, so its rate rests on the assumed further step, and would be higher if that is quicker.", "Its reaction energy is that of a lower form of the product, to which no way was calculated."]}}, "log10_rate_of_the_fastest_reaction_per_site_per_second": {"r²SCAN+rVV10": [-3.3, -5.6, -7.2], "rev-vdW-DF2": [-4.7, -6.8, -8.2], "optB88-vdW": [-0.4, -2.2, -4.4], "HSE06-D3(BJ)": [-4.4, -6.4, -7.9], "spread": [4.3, 4.6, 3.8]}, "other_reactions": [{"equation": "Mo(PhEt)₂ → Mo(PhEt)* + PhEt", "doubts": ["Some of these results are doubtful; see the notes after them."], "r²SCAN+rVV10": {"reaction_energy_with_the_by_product_in_the_gas_eV": 1.58}, "notes_on_the_results": {"doubts": ["Its top is a constrained structure, and no saddle."]}}]}}, "co_reactant_on_the_clean_surface": {"TiN(100)": {"cell": "1.16 nm², 104 atoms before the gas, 3×3 k-points and 510 eV", "whole_molecule": {"held_by": "no bond or hydrogen bond, going by distances", "shortest_distances_Å": {"its H to the face's Ti": 2.24}, "bader_charge_of_the_bound_molecule_e": -0.02, "binding_energy_eV": {"r²SCAN+rVV10": -0.18, "rev-vdW-DF2": -0.12, "optB88-vdW": -0.13, "spread": "0.06 eV (33%)"}, "vibrations": "calculated", "desorption": {"log10_rate_constant_per_second": {"r²SCAN+rVV10": ["at once", "at once", "at once"], "rev-vdW-DF2": ["at once", "at once", "at once"], "optB88-vdW": ["at once", "at once", "at once"]}}}, "fastest_reaction_by_r²SCAN+rVV10_at_250_C": {"equation": "H₂ → H* + H*, on the face's metal atoms", "doubts": ["Some of these results are doubtful; see the notes after them."], "sort": "scission of its H–H bond on the face's metal atoms", "lengths_at_its_top_Å": {"H–H, parting": 1.4}, "bader_charge_of_the_gas's_atoms_at_its_end_e": -1.01, "barrier_eV": {"r²SCAN+rVV10": 1.18, "rev-vdW-DF2": 1.27, "optB88-vdW": 1.26, "spread": "0.09 eV (8%)"}, "top_eV": {"r²SCAN+rVV10": 1.01, "rev-vdW-DF2": 1.16, "optB88-vdW": 1.13, "spread": "0.15 eV (15%)"}, "reaction_energy_eV": {"r²SCAN+rVV10": 0.34, "rev-vdW-DF2": 0.64, "optB88-vdW": 0.52, "spread": "0.30 eV (88%)"}, "vibrations": "calculated", "log10_prefactor_per_second_at_250_C": 12.2, "notes_on_the_results": {"doubts": ["By r²SCAN+rVV10 at 250 °C its H could return within a second, so its rate holds only if that H is carried off."]}}, "log10_rate_of_the_fastest_reaction_per_site_per_second": {"r²SCAN+rVV10": [-7.3, -5.1, -3.6], "rev-vdW-DF2": [-9.1, -6.6, -4.8], "optB88-vdW": [-8.8, -6.3, -4.6], "spread": [1.8, 1.5, 1.2]}, "other_reactions": [{"equation": "H₂ → H* + H*, with one H going to the face's N", "r²SCAN+rVV10": {"top_eV": 0.68, "reaction_energy_eV": 0.59}, "notes_on_the_results": {"doubts": ["At 250 °C its product mostly falls back."]}}]}}, "run_times": {"about": "Measured hours of all the calculations that this pair draws on, most of which other records share. A card is a GPU.", "programs": ["dft", "dft", "PET-MAD-S 1.6.0", "dft-python", "simple-dftd3 1.7"], "r²SCAN+rVV10": {"core_hours": 1584.73, "card_hours": 1.13}, "rev-vdW-DF2": {"core_hours": 61.43}, "optB88-vdW": {"core_hours": 65.44}, "HSE06-D3(BJ)": {"core_hours": 58.28, "card_hours": 0.09}, "ωB97M-V": {"core_hours": 278.64, "card_hours": 0.13}, "searches, and other runs": {"core_hours": 364.37, "card_hours": 0.23}}}